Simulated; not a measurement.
{"material": "amorphous Zr₅₀Pt₃₅P₁₅", "nominal_atomic_percent": {"P": 15.0, "Pt": 35.0, "Zr": 50.0}, "how_its_cells_were_made": "The learned potential PET-MAD-S 1.6 cooled 6 melts of about 100 atoms (starting temperature 2600 to 3000 K) at 29 to 32 K/ps, with its pressure corrected to DFT's, to 45% of their starting temperature, and then to 300 K in a few ps. VASP, in r²SCAN at one k-point, without spin, then relaxed each glass's atoms and volume at 0 K. So fast a quench leaves more disorder than a real glass has, and the composition may really crystallise or unmix.", "cell": "Number 4 of 6. One cell's values scatter about the glass's.", "atoms_in_the_cell": {"P": 16, "Pt": 36, "Zr": 52}, "structure": {"method": "A learned potential's quench, relaxed in r²SCAN by VASP.", "cubic_cell_side_angstrom": 12.534, "positions_angstrom": {"P": [[10.94, 3.07, 11.42], [11.02, 6.05, 7.16], [11.75, 6.03, 2.33], [3.56, 10.4, 5.96], [3.28, 3.4, 9.79], [7.7, 1.07, 10.51], [2.18, 7.23, 4.1], [5.45, 4.59, 7.13], [8.17, 5.68, 0.55], [11.92, 0.76, 7.46], [8.07, 5.12, 9.43], [5.35, 7.43, 11.26], [6.75, 1.39, 6.31], [8.8, 10.68, 6.78], [4.57, 11.79, 8.95], [5.55, 3.07, 12.48]], "Pt": [[10.74, 11.75, 11.03], [6.38, 1.54, 3.94], [11.71, 1.18, 4.88], [10.43, 8.96, 10.68], [7.39, 11.82, 5.37], [5.53, 10.98, 11.15], [8.83, 8.78, 0.62], [10.68, 8.29, 2.79], [5.81, 8.56, 3.52], [4.26, 6.78, 7.89], [9.39, 3.82, 7.69], [1.33, 10.53, 0.88], [2.59, 5.97, 0.14], [7.47, 6.99, 5.04], [1.65, 4.95, 5.19], [12.31, 9.45, 6.41], [11.14, 1.33, 2.1], [3.43, 0.11, 3.77], [0.81, 5.55, 7.76], [4.33, 3.72, 4.75], [10.01, 3.76, 1.18], [9.87, 5.16, 5.36], [1.85, 1.32, 7.34], [2.31, 8.62, 9.53], [0.39, 7.29, 11.38], [9.63, 7.16, 8.79], [8.0, 11.25, 1.3], [1.23, 2.68, 1.98], [9.31, 2.84, 3.9], [4.17, 10.98, 1.08], [3.88, 7.29, 2.16], [0.38, 9.89, 3.57], [2.7, 0.66, 0.92], [0.49, 0.02, 9.69], [6.13, 5.5, 3.09], [7.78, 9.25, 8.48]], "Zr": [[1.95, 2.27, 4.76], [6.06, 9.46, 6.03], [3.21, 8.69, 12.17], [6.1, 9.09, 0.79], [10.57, 6.81, 0.11], [2.86, 3.13, 12.26], [2.17, 10.98, 8.27], [5.81, 11.4, 3.17], [8.34, 9.47, 3.44], [4.6, 6.45, 5.1], [5.09, 1.55, 10.22], [0.91, 7.86, 1.63], [2.15, 5.81, 10.0], [8.79, 0.33, 3.15], [12.27, 7.97, 8.64], [8.29, 10.76, 11.12], [0.76, 12.46, 2.75], [10.87, 10.62, 1.13], [0.38, 10.06, 11.04], [7.05, 6.63, 7.58], [0.78, 2.78, 9.7], [10.85, 10.99, 8.31], [11.11, 4.97, 9.66], [9.04, 6.03, 3.0], [9.4, 1.31, 6.35], [5.33, 5.0, 9.94], [7.86, 7.26, 10.92], [7.12, 12.08, 8.4], [0.08, 0.96, 12.27], [9.62, 8.19, 6.22], [10.68, 10.88, 4.82], [2.3, 8.2, 6.55], [0.15, 4.59, 0.09], [9.44, 1.06, 0.09], [10.21, 1.58, 9.44], [2.55, 4.94, 2.65], [12.2, 6.9, 4.86], [2.9, 11.95, 11.13], [7.09, 2.82, 8.39], [3.16, 9.69, 3.32], [5.14, 8.99, 9.26], [6.29, 0.58, 0.35], [7.27, 4.04, 5.27], [7.36, 3.26, 1.98], [11.98, 3.39, 6.79], [4.35, 2.33, 2.39], [7.92, 3.61, 11.45], [5.42, 5.6, 0.53], [1.2, 11.69, 5.61], [3.0, 3.86, 7.32], [4.36, 0.37, 6.34], [11.83, 3.76, 3.55]]}}, "density": {"method": "The volume that VASP's r²SCAN gave after the learned potential's quench.", "known_error": "Against 31 measured amorphous metals it was 3% high on average, and its root-mean-square error in a change was 9%.", "g_per_cm3": 10.3}, "resistivity": {"method": "Calculated by the Kubo–Greenwood formula, in r²SCAN without spin, by our plane-wave PAW DFT code, at 500 eV on a shifted 3×3×3 mesh. The formula's delta function is broadened to a half-width of 0.1 eV at 1/e of its height. The conductivity is averaged over the axes. The structure is VASP's relaxed one, with no thermal motion, so the temperature enters only by the Fermi function. Spin–orbit coupling, localisation beyond the cell, and a real sample's impurities, voids and surfaces are left out.", "known_error": "It narrowly missed our bar on 93 measured amorphous metals with under 40% of Mn, Fe and Co. It was about 10% low on average, and the root-mean-square error of the logarithm was 26% (32% among films), against 53% for one constant. By a split made afterwards, the 71 that are based on transition metals give 21% against 28%, with 83% of clearly different pairs in the right order, where our bar is 85%. All ten that measure over 300 µΩ cm came out at 0.4 to 0.7 of that. Only one of the 93 held nitrogen, and none was a boride or phosphide of an early transition metal.", "cautions": ["Some of these results are doubtful; see the notes after them."], "at_300_k_microohm_cm": 232.0, "at_other_broadenings_microohm_cm": {"0.05 eV": 238.0, "0.2 eV": 218.0, "0.4 eV": 204.0}, "notes_on_the_results": {"cautions": ["In this cell, the program found no broadening at which the conductivity is level at 300 K.", "The ten checked alloys that were calculated at over 200 µΩ cm came out at 0.5 to 1.4 of their measured values, and mostly too low."]}}, "density_of_states": {"method": "Our sums over the same levels, in r²SCAN without spin, by our plane-wave PAW DFT code, each broadened by exp(−x²/s²) with s = 0.15 eV, and counting both spins.", "known_error": "It wasn't checked against measurements. A measured Sommerfeld coefficient is larger than the bare one, by the electrons' coupling to vibrations and spins.", "at_the_fermi_level_per_ev_and_atom": 0.63}, "run_times": ["r²SCAN ground state and Kubo–Greenwood sums in our DFT code (104 atoms): 401 s on 16 vCPUs (AMD EPYC)."]}